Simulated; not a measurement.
{"formula": "Ba3GeS5", "space_group": "Pnma", "property": "the gap in a hybrid made for molecules, with unscreened exchange at long range", "method": {"name": "a long-range corrected hybrid, starting from the crystal as relaxed in r²SCAN+rVV10", "program": "dft", "settings": {"hybrid": "CAM-B3LYP"}, "run_in": "CAM-B3LYP", "as_run": ["The DFT code calculated the crystal as relaxed in r²SCAN+rVV10, with no atom moved, in CAM-B3LYP, which has 19% exact exchange at short range and 65% at long range, with parameters fitted to molecules."], "in_general": "CAM-B3LYP (Yanai et al., 2004) and LC-ωPBE (Vydrov and Scuseria, 2006) lack a crystal's screening. Spin–orbit coupling and zero-point motion are left out. Allowing for those, in our tests CAM-B3LYP's gaps were 1 to 3 eV too wide in semiconductors and main-group oxides, and LC-ωPBE's 4 to 5, reaching 5 and 7 with partly filled d shells. CAM-B3LYP was within about 1 eV in alkali halides and alkaline-earth fluorides. The DFT code gives the levels and the moments. Our own scripts find the band edges, taking levels between the k-mesh's points from a like hybrid of shorter range."}, "notes": ["The DFT code calculated the crystal as relaxed in r²SCAN+rVV10, with no atom moved, in CAM-B3LYP, which has 19% exact exchange at short range and 65% at long range, with parameters fitted to molecules."], "structure": {"cell": {"a": 12.001, "b": 9.564, "c": 8.599}, "sites": [["Ba", "4c", 0.0203, 0.25, 0.1128], ["Ba", "8d", 0.182, 0.0179, 0.5761], ["Ge", "4c", 0.4008, 0.25, 0.8054], ["S", "4c", 0.2188, 0.25, 0.8493], ["S", "4c", 0.2657, 0.25, 0.3182], ["S", "4c", 0.4988, 0.25, 0.0201], ["S", "8d", 0.0557, 0.5593, 0.1801]], "relaxed_in": "r²SCAN+rVV10", "starting_structure": "a measured one from the Crystallography Open Database"}, "values": {"band_gap_by_CAM-B3LYP_in_eV": 5.98}, "notes_on_the_results": {"notes": ["Band gap (CAM-B3LYP): 5.98 eV, indirect, from Γ to a point near k = (0, 0, 0.42). The least direct gap is 6.10 eV, at a point near k = (0, 0, 0.32). r²SCAN+rVV10's own gap is 2.51 eV, and its least direct gap is 2.60 eV. Here k is in the reciprocal axes of the conventional cell."]}, "run_times": {"this_calculation": ["CAM-B3LYP single point (36 atoms, 8 k-points): 3.2 min on 32 vCPUs (Intel Xeon).", "The DFT code, double-range-separated hybrid single point with band energies (36 atoms, 8 k-points, bands at 6 k-points): 3.9 min on 32 vCPUs (AMD EPYC).", "Together these used 3.8 vCPU-hours."]}}